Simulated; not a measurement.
{"formula": "HfAu", "space_group": "P4/nmm", "property": "phonon-limited electrical resistivity", "method": {"name": "Harmonic phonons and their coupling to the electrons by linear response in r²SCAN, without spin–orbit coupling, and then the Boltzmann equation, whose result our own script scales to the converged plasma energy", "program": "dft", "known_error": "In our tests it gave 0.35 to 1.6 times the measured resistivities of 37 compounds, and typically 0.85 times."}, "notes": ["The mesh of phonons stands for a supercell 12 Å wide. The electrons' smearing of 0.4 eV, with which the phonons were calculated, can hide a weak charge-density wave. For the sums over the Fermi surface, the phonons and their coupling were interpolated onto a much denser mesh.", "The resistivity that is given without an axis is the inverse of the conductivity's mean over directions, the mean free path is a mean too, and the plasma energy a root mean square.", "Spin–orbit coupling is left out, which may matter with Au.", "In our tests on 20 superconductors, λ in r²SCAN was typically 1.5 times the value inferred from experiment."], "values": {"resistivity_300K_microohm_cm": 16, "resistivity_by_axis_300K_microohm_cm": {"a": 13, "c": 26}, "resistivity_rise_300K_percent_per_K": 0.35, "resistivity_77K_microohm_cm": 3.1, "resistivity_of_8nm_wire_along_best_of_three_axes_300K_microohm_cm": 28, "current_weighted_mean_free_path_300K_nm": 9.6, "drude_lifetime_300K_fs": 15, "electronic_thermal_conductivity_by_wiedemann_franz_300K_W_per_m_K": 46, "plasma_energy_eV": 4.5, "plasma_energy_by_axis_eV": {"a": 4.8, "c": 3.7}, "root_mean_square_fermi_speed_1e6_m_per_s": 0.57, "states_of_both_spins_at_fermi_level_per_eV_per_atom": 0.46, "electron_phonon_coupling_lambda": 0.26, "transport_electron_phonon_coupling": 0.28, "phonon_energy_below_which_half_of_the_transport_coupling_lies_meV": 12, "phonon_energy_below_which_half_of_the_resistivity_at_77K_lies_meV": 10}, "structure": {"origin_choice": 2, "cell": {"a": 3.491, "c": 6.33}, "sites": [["Hf", "2c", 0.25, 0.25, 0.1485], ["Au", "2c", 0.25, 0.25, 0.6278]], "relaxed_in": "r²SCAN", "starting_structure": "a calculated one from the Materials Project"}, "ground_state": {"method": "r²SCAN", "program": "dft", "energy_above_hull_meV_per_atom": 0, "magnetic_order": "none"}, "notes_on_the_results": {"notes": ["In μΩ cm, the resistivity is 1207 times the transport coupling, λ_tr, over the square of the plasma energy in eV, times 0.98 for how fully 300 K excites the phonons, and times 0.96 for the rest: the current favours the states that scatter least, and the bands change within kT of the Fermi level. The rise with temperature and the value at 77 K are by Ziman's formula, which at 77 K lay 10 to 80% above the full Boltzmann equation in our tests.", "The wire is a square one along a, the best of three directions at right angles, whose walls scatter every electron diffusely. Wires in other directions may differ: in our two tests on cubic metals, they gave up to 7% more in NiAl, and about twice as much in ReO₃.", "The mean free path isn't scaled to the converged plasma energy, and its convergence with the mesh for the Fermi surface wasn't checked. With an eighth of the points on the mesh for the Fermi surface, the resistivity comes out 1% higher, and the wire's differs by 2%. The full mesh's density of states is within 3% of the converged one. The phonons' own mesh wasn't refined. At q = (0, 0, 0.5), q = (0.5, 0, 0), q = (0.5, 0, 0.5) and q = (0.5, 0.5, 0) in the reciprocal axes of the cell that is given, where a distortion would double the primitive cell, the phonons are merely interpolated, so an instability there could be missed."]}, "run_times": {"this_property": ["r²SCAN single point (4 atoms, 128 k-points): 5 s on 4 vCPUs (AMD EPYC).", "r²SCAN relaxation (4 atoms, 486 k-points, 3 steps): 9 s on 4 vCPUs (AMD EPYC).", "r²SCAN relaxation (4 atoms, 2,744 k-points, 3 steps): 11 s on 16 vCPUs (AMD EPYC).", "r²SCAN DFPT electron–phonon coupling with its ground state, Boltzmann resistivity and Eliashberg equations (4 atoms, 486 k-points, 18-point q-mesh, 9,216-point fine k- and q-mesh): 27 min on 16 vCPUs (AMD EPYC).", "Together these used 7.2 vCPU-hours."]}}